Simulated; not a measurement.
{"formula": "Ta2NiPd9", "space_group": "P4/mmm", "property": "relaxed structure and formation energy", "method": {"name": "r²SCAN", "program": "dft", "known_error": "On magnetic metals in our tests, it missed measured formation enthalpies by 0.08 eV per atom and volumes by 2% on average. Its competing phases and elements may have used any of our builds. Put on one zero, their energies agreed within 0.13 meV per atom in nine of ten, but about one magnetic run in fifty ended in another state."}, "notes": ["A learned potential took the relaxation's first steps, and DFT finished it. No distortion of lower symmetry was looked for, except any that an order of spins or orbitals brings, so the crystal may be unstable against one.", "The values with spin–orbit coupling rest on a further run, with no atom moved and the spins started along c. All the others leave it out.", "The hull is built from a list of measured and predicted phases of these elements, in the same method. Most of those were relaxed by a learned potential and then loosely by DFT, which in a few left the potential's cell as it was.", "In our tests the cohesive energies of 22 transition metals missed by 0.4 eV per atom on average, and a compound carries its elements' errors in proportion.", "The states at the Fermi level are averaged over about 0.1 eV.", "A label such as Pd1 counts that element's sites, in the structure's order.", "The formation energy is relative to bcc Ta, ferromagnetic fcc Ni and fcc Pd (ferromagnetic in r²SCAN, unlike the real metal; the moments lower that metal by about 10 meV per Pd atom).", "Our list of phases has no other structure of this formula, so none was compared.", "r²SCAN can give a metal moments that are too large, or that the real one lacks, and can choose the wrong order."], "values": {"formation_energy_eV_per_atom": -0.348, "energy_above_hull_meV_per_atom": 41, "cohesive_energy_eV_per_atom": 5.14, "band_gap_eV": 0.0, "states_at_fermi_level_per_eV_per_atom": 0.32, "unenhanced_sommerfeld_coefficient_mJ_per_K2_per_mol_of_atoms": 0.74, "density_g_per_cm3": 12.8, "volume_Å3_per_atom": 14.9, "magnetic_order": "antiferromagnetic", "kind_of_order_is_decided_in_this_method": true, "net_moment_μB_per_formula_unit": 0.0, "formation_energy_with_spin_orbit_eV_per_atom": -0.348, "band_gap_with_spin_orbit_eV": 0.0, "states_at_fermi_level_with_spin_orbit_per_eV_per_atom": 0.31, "dimensions_of_bonding": 3, "is_polar": false, "nearest_neighbours_Å": {"Ta–Pd": 2.66, "Pd–Pd": 2.74, "Ni–Pd": 2.77}, "neighbours": {"Ta": "12 Pd (4 at 2.66, 4 at 2.77 and 4 at 2.85 Å) [cuboctahedron]", "Ni": "12 Pd at 2.77 Å [cuboctahedron]", "Pd1": "4 Ni at 2.77 Å and 8 Pd at 2.77 Å [cuboctahedron]", "Pd2": "8 Pd (4 at 2.74 and 4 at 2.77 Å) and 4 Ta at 2.85 Å [cuboctahedron]", "Pd3": "8 Pd (4 at 2.74 and 4 at 2.77 Å) and 4 Ta at 2.77 Å [cuboctahedron]", "Pd4": "2 Ta at 2.66 Å, 8 Pd at 2.77 Å and 2 Ni at 2.77 Å [cuboctahedron]"}, "shortest_distances_of_other_pairs_Å": {"Ta–Ni": 3.77, "Ta–Ta": 3.91, "Ni–Ni": 3.91}, "lowest_mixture_of_other_formulas": [{"formula": "TaPd5", "space_group": "Cmmm", "share_of_atoms": 0.875, "formation_energy_eV_per_atom": -0.4, "structure_is_from": "Alexandria"}, {"formula": "TaNi4Pd", "space_group": "F-43m", "share_of_atoms": 0.125, "formation_energy_eV_per_atom": -0.306, "structure_is_from": "Alexandria"}], "energy_above_that_mixture_meV_per_atom": 41}, "structure": {"cell": {"a": 3.91, "c": 11.692}, "sites": [["Ta", "2g", 0, 0, 0.3225], ["Ni", "1a", 0, 0, 0], ["Pd", "1c", 0.5, 0.5, 0], ["Pd", "2e", 0, 0.5, 0.5], ["Pd", "2h", 0.5, 0.5, 0.3353], ["Pd", "4i", 0, 0.5, 0.168]], "relaxed_in": "r²SCAN", "before_relaxation": {"source": "a calculated one from the Alexandria database", "space_group": "P4/mmm", "cell": {"a": 3.954, "c": 11.761}, "sites": [["Ta", "2g", 0, 0, 0.3218], ["Ni", "1a", 0, 0, 0], ["Pd", "1c", 0.5, 0.5, 0], ["Pd", "2e", 0, 0.5, 0.5], ["Pd", "2h", 0.5, 0.5, 0.3347], ["Pd", "4i", 0, 0.5, 0.1675]]}}, "run_times": {"relaxation_and_ground_state": ["The learned potential PET-OMat, first guess at the structure, which DFT may not use (12 atoms): 10 s on 4 vCPUs (Intel Xeon).", "r²SCAN single point, 3 runs (12 atoms): from 20 s (256 k-points, light settings) to 41 s (256 k-points, spin-polarised, light settings) on 4 vCPUs (Intel Xeon), summing to 84 s.", "r²SCAN single point, 7 runs (spin-polarised): from 12 s (24 atoms, 128 k-points, light settings) to 55 s (24 atoms, 270 k-points) on 16 vCPUs, summing to 2.8 min.", "r²SCAN relaxation, 2 runs (spin-polarised): 11 s (12 atoms, 196 k-points, 5 steps) and 53 s (24 atoms, 120 k-points, 4 steps) on 16 vCPUs (AMD EPYC).", "r²SCAN single point with band energies (24 atoms, 270 k-points, bands at 120 k-points, spin-polarised): 81 s on 16 vCPUs (AMD EPYC).", "r²SCAN single point with density of states (24 atoms, 48 k-points, 384-point k-mesh for the density of states, spin-polarised): 31 s on 16 vCPUs (AMD EPYC).", "r²SCAN+SOC single point with density of states (24 atoms, 48 k-points, 384-point k-mesh for the density of states): 2.1 min on 16 vCPUs (AMD EPYC).", "Together these used 2.2 vCPU-hours."]}}